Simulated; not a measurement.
{"formula": "Cd4ZnS5", "space_group": "R3m", "property": "point defect", "of": {"defect": "Li on Cd's site", "site": ["Cd", "3a", 0, 0, 0.1963]}, "method": {"name": "r²SCAN supercell at one k-point, searched from several starting structures in PBEsol, corrected for its size, and set against HSE06's band edges", "program": "VASP 6.6.1, with our DFT code for the band edges and the permittivity, and pydefect 0.10.1 for the correction", "known_error": "Twenty-four acceptors' levels were 0.26 eV from measured ones on average, and mostly too deep; formation energies were 0.5 eV off for Schottky and Frenkel pairs, nearly all in halides, and a like calculation of neutral oxygen vacancies was 0.8 eV off."}, "notes": ["This Li has no valence electron left to give once the defect's charge is −1, so at +1 the further holes are on the host's atoms. Only the nearest neighbours are listed, so longer bonds may be left out.", "The remaining notes are on the crystal's structure and ground state.", "The gap in r²SCAN is typically 20 to 30% too narrow, by our tests."], "caution": "Some of these results are doubtful; see the notes after them.", "values": {"host_band_gap_eV": 2.2, "stable_charges": [0, -1], "further_charges_may_be_stable": true, "transition_levels": [{"charges": "0/-1", "above_valence_band_eV": null, "below_conduction_band_eV": null}], "formation_energy_with_fermi_level_at_valence_band_top_eV": {"0": null, "-1": 1.4}, "formation_energy_with_fermi_level_in_mid_gap_eV": 0.3, "growth_for_these_energies": {"favours_the_defect": "most", "chemical_potentials_from_elements_at_0_K_eV": {"Li": -2.27, "Cd": -1.62}, "in_equilibrium_with": ["the phases into which the crystal would decompose, in its place", "elemental S", "solid CdS from the Materials Project", "solid Li₂S from the Materials Project"]}}, "structure": {"cell": {"a": 4.078, "c": 50.371}, "sites": [["Cd", "3a", 0, 0, 0], ["Cd", "3a", 0, 0, 0.1963], ["Cd", "3a", 0, 0, 0.4019], ["Cd", "3a", 0, 0, 0.5981], ["Zn", "3a", 0, 0, 0.7988], ["S", "3a", 0, 0, 0.0503], ["S", "3a", 0, 0, 0.2465], ["S", "3a", 0, 0, 0.4524], ["S", "3a", 0, 0, 0.6484], ["S", "3a", 0, 0, 0.8449]], "relaxed_in": "r²SCAN", "starting_structure": "a calculated one from the Alexandria database"}, "ground_state": {"method": "r²SCAN", "program": "our DFT code", "energy_above_hull_meV_per_atom": 24, "magnetic_order": "none"}, "notes_on_the_results": {"notes": ["Charges from +1 to −1 were calculated, in a supercell of 70 atoms whose images lie 10.8 Å apart. There, at one mean-value k-point, away from Γ, VASP relaxed twelve defect structures with PBEsol, and then, with r²SCAN, the best at each charge that the defect held. A relaxation stops, often at its first step in the second functional, once it is predicted to gain under 4 meV more in the first or 8 meV in the second, and that gain is counted. One that runs out of steps may have up to 50 meV left. The size correction (after Kumagai and Oba) uses a static permittivity of 8.9 to 9.4 by axis. Of three sites it is on the one that is lowest at a charge of −1, by 0.02 and 0.04 eV in PBEsol. Its other charges were started only there, and on another site its levels may differ. Of the four sites that Cd has, only three were calculated.", "Aligned by the mean electrostatic potential, HSE06's valence-band top lies 0.39 eV below r²SCAN's, and its conduction-band bottom 0.20 eV above r²SCAN's, whose gap is 1.61 eV with the supercell's settings. Unless it is said below, a deep level stays put while those edges move, so its depth changes by that edge's shift.", "The level (0/−1) isn't settled: at a charge of 0, the search for a trapped hole found only one that has at most a quarter of its orbital on any one atom, and whose depth this method can't give. Whatever that state's energy, the charges +1 and −1 cross 0.12 eV above the valence-band top and 2.08 eV below the conduction-band bottom, so the acceptor level is at least that deep.", "At a charge of −1, it has 4 S at 2.42 to 2.45 Å, where Cd had 4 S at 2.53 Å. At a charge of +1, it has 4 S at 2.30 to 2.41 Å, where Cd had 4 S at 2.53 Å, and lies 0.5 Å off the site, and 2 S atoms have moved 1.0 Å off their sites, and two S have formed a bond of 2.12 Å.", "These energies put the crystal 24 meV per atom above its competing phases of other formulas, which is within the functional's error, so it is taken as level with them, which narrows the chemical potentials' range or fixes them.", "These further numbers aren't settled. A state at a charge of 0 isn't counted, since a carrier might trap itself more deeply. If it is counted, then by r²SCAN's own states, at +1, 0 and −1, the metastable (0/−1) lies 0.10 eV above the valence-band top. A carrier in a wide orbital is counted from its band edge there, and moves with it from r²SCAN to HSE06. The energy of a hole in a wide orbital depends on the cell. At its one k-point, the perfect crystal's highest filled level lies 0.10 eV below the valence-band top. At a charge of 0 the search for a trapped hole found one that is bound by 0.27 eV, but only 25% of it lies on its leading atom. The distortion that traps the hole costs 0.45 eV, so that its light would peak at 1.48 eV.", "Whether a charge more positive than 0 is stable isn't known, since that turns on an energy that this method can't give.", "These numbers aren't settled, and are only for information. With the Fermi level at the valence-band top, the formation energy came out at 1.16 eV at a charge of +1 and 1.26 eV or less at 0. A bound isn't a run's energy, but that of the next charge with a weakly bound carrier added.", "With the Fermi level less than 0.80 eV below the conduction-band bottom its energy is below zero, so it would form until it had pushed the Fermi level back."]}, "run_times": {"this_property": ["Our DFT code, r²SCAN single point (10 atoms, 49 k-points): 5 s on 4 vCPUs (AMD EPYC 9R45).", "Our DFT code, HSE06 single point (10 atoms, 49 k-points): 45 s on 16 vCPUs (AMD EPYC).", "Our DFT code, r²SCAN single point with band energies (10 atoms, 100 k-points, bands at 4 k-points): 14 s on 4 vCPUs (Intel Xeon 6975P-C).", "Our DFT code, r²SCAN DFPT Γ-point phonons, permittivity and Born charges with their ground state (10 atoms, 100 k-points, further k-points of its own for the field's response): 55 s on 16 vCPUs (AMD EPYC).", "pydefect, finite-size charge corrections, 18 runs: 2 to 3 s each on 4 vCPUs, summing to 42 s.", "Its runs, timed or not, include those on the perfect crystal, and any on an element, but not those behind its hull of competing phases."]}}